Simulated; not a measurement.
{"material": "amorphous SiO₂/largely crystalline HfO₂ with an oxide layer of 50% Ga and 50% Lu", "family": "dipole layers between amorphous silica and largely crystalline hafnia", "design": {"dopant": "Ga", "codopant": "Lu", "share": 50}, "added_cations_1e14_per_cm2": {"Ga": 3.63, "Lu": 3.63}, "method": "Learned potentials made this structure. NEP89 quenched the two films, and PET-MAD relaxed them, and then, with every mass set to 25 u, melted the middle of the stack at 5000 K, held it at 3200 K for 4.5 ps, cooled it to 1400 K in 9 ps and then to 100 K, and relaxed it. r²SCAN at 500 eV (PAW, Γ point, dipole correction) then relaxed it for up to 12 steps, towards 0.12 eV/Å. Atoms tagged 0 stayed where the potentials put them, and those tagged 2 moved as one body. The undoped stacks' and crystalline oxides' values were calculated beforehand in the DFT code, with the same PAW files. A threshold shift is the vacuum step of a blank, which is the same stack with a layer of HfO₂, less this stack's.", "check_against_measurements": "This method missed its check: for six elements, differences between mean shifts were 0.32 V off, where 0.25 was allowed and predicting no change gives 0.44. That supports a large change's direction, and not its size. The other quantities are unchecked. No measured shift was compared for Ga. No measured shift was compared for Lu.", "limits": "There is no silicon channel, gate metal or fixed charge, and the layer was put at the interface by hand. The potentials have no explicit long-range electrostatics. PET-MAD's energies favour large dipoles more than r²SCAN's do, so it probably exaggerates differences between layers. The slab's free faces can set its gap. The melt's height is fixed by an assumed volume for each oxide, which the added thickness mostly repeats.", "note": "This is one small glass. Its step scatters from glass to glass by 0.6 to 1.2 V, depending on the layer, so only the mean of many is a prediction. A state's shares are as the DFT code divides it among the atoms, and another division would give other shares.", "zero_of_the_shifts": "The blank only adds HfO₂ to HfO₂, which should shift nothing, yet its vacuum step lies 0.26 ± 0.05 V from that of the stack with no layer, for an unknown cause. So the zero of these shifts is unsure by about that much, and those from the blank were mostly more negative than the measured ones.", "threshold_shift_of_all_cells_V": {"mean": 0.022, "standard_error": 0.071, "cells": 127, "mean_from_the_stack_with_no_layer": 0.288}, "r2SCAN": {"vacuum_step_hafnia_less_silica_eV": 0.251, "slab_gap_eV": 3.512, "highest_filled_state_shares": {"O": 0.95, "Si": 0.0, "Hf": 0.05, "Lu": 0.0, "Ga": 0.0}, "lowest_empty_state_shares": {"O": 0.67, "Si": 0.22, "Hf": 0.05, "Lu": 0.03, "Ga": 0.03}, "threshold_shift_V": -1.018, "largest_force_left_eV_per_angstrom": 0.276, "dopants": {"Ga": {"effective_coordination_number": 4.27, "oxygen_bond_angstrom": 1.882, "share_of_its_oxygens_on_Si": 0.44, "share_of_its_oxygens_on_Hf": 0.78}, "Lu": {"effective_coordination_number": 4.47, "oxygen_bond_angstrom": 2.158, "share_of_its_oxygens_on_Si": 0.47, "share_of_its_oxygens_on_Hf": 0.59}}, "Si_O_Si_bridges": 37, "oxygens_on_one_Si": 23, "O_O_bonds": 0}, "structure_from_the_learned_potentials": {"cell_angstrom": [10.5, 10.5, 29.0], "elements": "O Si Si O O Si Si O O Si O O O O O O Si Si O O O O O Si O O O O O Si O O Si Si Si O O O O O Si O Si O O Si O Si O O O O O O Si Si Si O Si O Si O O O O O Si Si Si O O O O O Hf O O O O O Hf O Hf O Hf O O O O Hf O O O O O Hf O Hf Hf O Hf O O Hf Hf O O O O Hf O O Hf O O Hf Hf O Hf Hf O Hf Hf O O O Hf O O O O Hf O Hf O O Hf Hf O O O O O O Lu Ga O O O O Lu O Lu Lu O O O O Ga O Ga Ga O O", "tags": "10001001011011011111001100001111101001110010110010011001110010110010011122221221212122121122222112222121121211221221121211111121211221122211111111111111111111111111", "positions_angstrom": [[4.807, 2.594, 11.984], [0.858, 0.258, 6.613], [0.683, 7.931, 6.265], [0.767, 7.976, 7.895], [6.291, 1.673, 9.834], [5.648, 7.048, 6.519], [1.409, 3.101, 6.678], [4.355, 8.37, 11.29], [6.904, 7.275, 5.467], [4.892, 1.643, 10.694], [9.376, 6.122, 11.309], [8.52, 2.298, 8.14], [5.091, 0.224, 11.528], [6.992, 8.818, 11.913], [2.857, 6.079, 7.985], [9.723, 7.751, 13.722], [2.733, 8.207, 11.201], [7.425, 0.557, 15.556], [8.45, 6.163, 8.97], [2.099, 9.213, 10.074], [10.346, 3.455, 6.42], [1.143, 9.414, 5.731], [6.614, 4.852, 12.174], [9.754, 6.693, 9.828], [4.306, 6.373, 5.863], [8.108, 4.556, 6.919], [7.948, 8.412, 7.552], [8.141, 2.042, 5.667], [10.123, 8.341, 9.898], [7.57, 2.57, 9.423], [2.404, 5.216, 15.703], [0.516, 5.776, 9.3], [2.11, 5.08, 14.072], [8.178, 8.204, 5.931], [5.723, 9.217, 11.068], [1.36, 10.481, 8.136], [1.685, 6.778, 5.737], [3.488, 1.813, 9.884], [6.199, 9.395, 9.516], [7.153, 6.91, 15.157], [8.206, 0.493, 6.221], [6.148, 6.028, 7.668], [9.942, 1.961, 11.416], [6.993, 0.261, 7.316], [7.047, 4.671, 16.675], [0.948, 8.034, 13.878], [1.627, 2.932, 8.265], [8.802, 3.104, 6.744], [9.564, 0.441, 11.529], [5.395, 8.51, 7.249], [6.852, 3.969, 9.17], [0.885, 2.279, 10.701], [2.571, 6.732, 10.59], [9.749, 0.4, 6.735], [2.838, 5.842, 6.391], [2.149, 2.776, 9.776], [5.02, 1.42, 18.975], [4.513, 8.507, 16.501], [6.639, 9.308, 7.984], [1.596, 1.596, 6.045], [6.448, 6.158, 16.394], [2.412, 4.269, 6.105], [1.283, 3.666, 14.297], [3.623, 2.785, 16.381], [9.667, 7.594, 5.742], [8.064, 9.692, 5.226], [2.14, 5.722, 9.437], [0.899, 9.18, 8.986], [7.376, 5.182, 8.236], [7.913, 9.84, 16.449], [8.658, 2.837, 10.64], [2.606, 4.295, 10.09], [4.694, 6.609, 21.963], [4.364, 8.359, 23.774], [3.216, 10.109, 23.348], [7.173, 4.859, 23.727], [3.466, 4.964, 13.216], [9.617, 8.362, 23.771], [7.216, 10.113, 21.768], [2.659, 10.257, 17.454], [0.552, 1.359, 22.241], [8.507, 1.853, 18.906], [5.809, 4.858, 22.249], [1.327, 3.407, 17.986], [3.219, 3.109, 23.345], [1.921, 4.865, 23.724], [5.734, 2.675, 18.162], [7.222, 6.603, 21.766], [3.4, 8.695, 19.732], [5.034, 8.435, 18.581], [4.692, 3.109, 21.955], [4.69, 10.112, 21.963], [9.943, 6.613, 21.958], [1.919, 1.359, 23.714], [9.616, 4.865, 23.774], [10.186, 5.464, 18.165], [3.487, 1.65, 19.391], [8.472, 6.61, 23.351], [5.807, 1.362, 22.252], [9.614, 1.355, 23.769], [8.47, 3.11, 23.356], [0.401, 9.737, 14.162], [1.966, 3.113, 21.761], [2.29, 3.3, 19.743], [2.398, 6.652, 19.718], [7.222, 3.11, 21.77], [6.164, 4.87, 20.133], [9.942, 3.113, 21.966], [0.88, 1.339, 19.916], [5.444, 3.473, 16.262], [9.936, 10.11, 21.953], [7.175, 8.359, 23.72], [3.11, 6.906, 16.542], [1.966, 10.106, 21.76], [1.971, 6.609, 21.761], [7.277, 3.127, 19.638], [7.379, 6.416, 19.692], [4.361, 1.364, 23.773], [9.802, 3.136, 14.936], [3.218, 6.608, 23.349], [3.345, 4.865, 19.915], [1.832, 10.012, 19.451], [8.508, 4.599, 12.16], [0.89, 8.387, 20.059], [8.409, 1.855, 15.606], [9.681, 6.808, 16.526], [0.557, 4.864, 22.247], [6.019, 1.466, 20.216], [1.923, 8.361, 23.718], [5.203, 10.499, 18.2], [9.93, 4.085, 16.619], [8.47, 10.109, 23.35], [7.172, 1.364, 23.728], [1.511, 10.344, 15.716], [6.244, 8.134, 20.093], [4.363, 4.855, 23.768], [0.556, 8.363, 22.243], [5.804, 8.361, 22.249], [3.965, 6.741, 18.338], [9.154, 7.125, 19.044], [0.764, 5.027, 20.008], [5.844, 1.051, 15.87], [0.228, 10.092, 17.643], [1.501, 6.584, 17.89], [5.128, 1.104, 13.73], [4.314, 10.38, 16.471], [1.935, 8.439, 12.577], [9.686, 2.848, 12.768], [8.562, 4.675, 19.174], [5.63, 3.14, 14.303], [8.722, 9.527, 12.858], [6.61, 7.054, 17.787], [9.213, 8.601, 17.534], [10.287, 1.74, 18.01], [3.394, 0.287, 14.861], [4.89, 5.666, 16.069], [0.731, 1.753, 15.871], [1.198, 6.328, 13.681], [8.925, 6.545, 14.892], [8.939, 4.867, 14.087], [5.074, 4.23, 12.891], [1.938, 3.34, 16.215], [7.215, 0.196, 13.955], [1.827, 8.17, 15.363]]}, "structure_after_r2SCAN": {"cell_angstrom": [10.5, 10.5, 29.0], "elements": "O Si Si O O Si Si O O Si O O O O O O Si Si O O O O O Si O O O O O Si O O Si Si Si O O O O O Si O Si O O Si O Si O O O O O O Si Si Si O Si O Si O O O O O Si Si Si O O O O O Hf O O O O O Hf O Hf O Hf O O O O Hf O O O O O Hf O Hf Hf O Hf O O Hf Hf O O O O Hf O O Hf O O Hf Hf O Hf Hf O Hf Hf O O O Hf O O O O Hf O Hf O O Hf Hf O O O O O O Lu Ga O O O O Lu O Lu Lu O O O O Ga O Ga Ga O O", "tags": "10001001011011011111001100001111101001110010110010011001110010110010011122221221212122121122222112222121121211221221121211111121211221122211111111111111111111111111", "positions_angstrom": [[5.024, 2.746, 11.987], [0.858, 0.258, 6.613], [0.683, 7.931, 6.265], [0.767, 7.976, 7.895], [6.438, 1.687, 9.918], [5.648, 7.048, 6.519], [1.409, 3.101, 6.678], [4.521, 8.382, 11.043], [6.904, 7.275, 5.467], [5.015, 1.734, 10.74], [9.505, 6.294, 11.33], [8.52, 2.298, 8.14], [5.166, 0.302, 11.561], [7.04, 8.943, 11.996], [2.857, 6.079, 7.985], [10.265, 8.143, 13.737], [2.908, 8.26, 11.1], [7.981, 0.917, 15.545], [8.467, 6.152, 8.988], [2.146, 9.202, 10.008], [10.346, 3.455, 6.42], [1.143, 9.414, 5.731], [6.955, 4.916, 12.153], [9.775, 6.756, 9.803], [4.306, 6.373, 5.863], [8.108, 4.556, 6.919], [7.948, 8.412, 7.552], [8.141, 2.042, 5.667], [10.11, 8.419, 9.858], [7.667, 2.626, 9.477], [3.096, 5.543, 15.622], [0.533, 5.82, 9.295], [2.623, 5.436, 14.033], [8.178, 8.204, 5.931], [5.823, 9.322, 11.066], [1.36, 10.481, 8.136], [1.685, 6.778, 5.737], [3.636, 1.915, 9.882], [6.35, 9.463, 9.531], [7.976, 7.228, 15.109], [8.206, 0.493, 6.221], [6.148, 6.028, 7.668], [10.099, 2.012, 11.418], [6.993, 0.261, 7.316], [7.745, 4.954, 16.586], [1.495, 8.408, 13.92], [1.627, 2.932, 8.265], [8.802, 3.104, 6.744], [9.649, 0.511, 11.56], [5.395, 8.51, 7.249], [6.852, 3.969, 9.17], [1.03, 2.213, 10.662], [2.606, 6.768, 10.588], [9.749, 0.4, 6.735], [2.838, 5.842, 6.391], [2.243, 2.795, 9.751], [5.946, 1.826, 19.046], [5.21, 8.982, 16.505], [6.639, 9.308, 7.984], [1.596, 1.596, 6.045], [7.236, 6.475, 16.327], [2.412, 4.269, 6.105], [1.882, 3.989, 14.13], [4.261, 3.321, 16.758], [9.667, 7.594, 5.742], [8.064, 9.692, 5.226], [2.155, 5.756, 9.445], [0.899, 9.18, 8.986], [7.376, 5.182, 8.236], [8.328, 10.154, 16.435], [8.82, 2.91, 10.639], [2.62, 4.329, 10.078], [5.798, 7.061, 21.966], [5.468, 8.811, 23.777], [4.319, 10.561, 23.351], [8.276, 5.311, 23.731], [3.904, 5.456, 13.046], [10.721, 8.814, 23.774], [8.319, 10.565, 21.772], [3.29, 10.729, 17.578], [1.655, 1.811, 22.245], [9.401, 2.318, 18.773], [6.912, 5.31, 22.253], [1.939, 3.859, 18.083], [4.322, 3.561, 23.349], [3.024, 5.317, 23.727], [6.578, 3.087, 18.195], [8.325, 7.055, 21.77], [4.51, 9.06, 19.795], [6.012, 8.801, 18.505], [5.795, 3.561, 21.958], [5.794, 10.564, 21.967], [11.046, 7.065, 21.962], [3.023, 1.811, 23.717], [10.72, 5.317, 23.778], [11.109, 5.823, 18.063], [4.431, 2.018, 19.559], [9.575, 7.062, 23.354], [6.91, 1.814, 22.256], [10.718, 1.807, 23.773], [9.574, 3.562, 23.36], [1.074, 10.078, 14.18], [3.07, 3.565, 21.765], [3.202, 3.738, 19.704], [3.359, 7.03, 19.689], [8.325, 3.562, 21.773], [7.176, 5.325, 20.135], [11.046, 3.565, 21.969], [1.854, 1.704, 19.971], [6.09, 3.788, 16.289], [11.04, 10.562, 21.956], [8.279, 8.811, 23.723], [3.919, 7.286, 16.477], [3.07, 10.558, 21.764], [3.074, 7.061, 21.765], [8.214, 3.576, 19.599], [8.406, 6.868, 19.7], [5.464, 1.816, 23.777], [10.499, 3.393, 14.888], [4.322, 7.06, 23.352], [4.34, 5.236, 19.774], [3.039, 10.442, 19.659], [8.83, 4.69, 12.197], [1.978, 8.846, 20.068], [9.064, 2.122, 15.502], [10.489, 7.115, 16.435], [1.661, 5.316, 22.25], [7.042, 1.864, 20.204], [3.027, 8.813, 23.722], [5.984, 10.913, 18.228], [10.813, 4.551, 16.398], [9.573, 10.561, 23.353], [8.276, 1.816, 23.732], [2.098, 10.646, 15.757], [7.288, 8.576, 20.01], [5.466, 5.307, 23.772], [1.659, 8.815, 22.246], [6.908, 8.813, 22.253], [4.856, 7.179, 18.258], [10.123, 7.551, 18.954], [1.8, 5.476, 20.055], [6.457, 1.551, 15.898], [0.721, 10.405, 17.262], [2.405, 6.929, 17.86], [5.588, 1.379, 13.758], [4.931, 10.831, 16.598], [2.369, 8.656, 12.536], [10.034, 2.966, 12.732], [9.521, 5.096, 19.114], [5.879, 3.45, 14.306], [8.844, 9.562, 12.858], [7.527, 7.39, 17.706], [9.773, 8.882, 17.339], [11.223, 1.928, 18.126], [4.017, 0.696, 14.985], [5.649, 6.103, 15.998], [1.493, 2.16, 15.92], [1.599, 6.654, 13.808], [9.741, 6.719, 14.819], [9.486, 5.063, 14.023], [5.361, 4.44, 12.84], [2.566, 3.77, 16.286], [7.642, 0.49, 13.966], [2.547, 8.499, 15.316]]}, "run_times": ["melt and quench of 2 cells with the learned potential PET-MAD, 64 runs (164 atoms): 2,019 to 6,539 s each on 4 vCPUs (AMD EPYC, Intel Xeon).", "r²SCAN relaxation, 128 runs (164 atoms): 152 to 1,283 s each on 16 vCPUs (AMD EPYC, Intel Xeon).", "HSE06 single point, 3 runs (164 atoms): 629 to 732 s each on 16 vCPUs (AMD EPYC)."]}